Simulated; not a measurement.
{"formula": "MgPd5Zn2", "space_group": "I4/mmm", "property": "electron–phonon coupling and superconductivity", "method": {"name": "Harmonic phonons and their coupling to the electrons by linear response in r²SCAN, without spin–orbit coupling, and then the isotropic Eliashberg equations, with an assumed μ* of 0.13, the conventional value (arXiv:cond-mat/9604124), which we take at the phonons' root mean square energy", "program": "dft", "known_error": "In our tests on 39 superconductors it gave 0.3 to 5.5 times the measured transition temperature, and typically 1.3 times, on 20 its λ was typically 1.5 times the value inferred from experiment, and a few metals that hardly superconduct, or don't, got transitions of up to 12 K."}, "notes": ["The mesh of phonons stands for a supercell 11 Å wide. The electrons' smearing of 0.4 eV, with which the phonons were calculated, can hide a weak charge-density wave. For the sums over the Fermi surface, the phonons and their coupling were interpolated onto a much denser mesh.", "A transition temperature of zero means that none was found down to 0.1 K."], "caution": "Some of these results are doubtful; see the notes after them.", "structure": {"cell": {"a": 4.108, "c": 13.825}, "sites": [["Mg", "2a", 0, 0, 0], ["Pd", "2b", 0, 0, 0.5], ["Pd", "8g", 0, 0.5, 0.1357], ["Zn", "4e", 0, 0, 0.25]], "relaxed_in": "r²SCAN", "starting_structure": "a calculated one from the Alexandria database"}, "values": {"electron_phonon_coupling_lambda": 0.1, "lambda_by_the_element_that_moves": {"Mg": 0.01, "Pd": 0.08, "Zn": 0.02}, "three_lowest_branches_share_of_lambda_percent": 35, "most_strongly_coupled_share_of_the_zone_that_gives_half_of_lambda_percent": 38, "superconducting_temperature_K": 0.0, "superconducting_temperature_at_other_mu_star_K": {"0.10": 0, "0.16": 0}, "superconducting_temperature_anisotropic_K": 0.0, "sommerfeld_coefficient_with_phonon_enhancement_mJ_per_K2_per_mol_of_formula_units": 3.6, "states_of_both_spins_at_fermi_level_per_eV_per_atom": 0.17, "plasma_energy_eV": 4.1, "root_mean_square_fermi_speed_1e6_m_per_s": 0.73, "coupling_weighted_logarithmic_mean_phonon_energy_meV": 13, "coupling_weighted_root_mean_square_phonon_energy_meV": 17, "lambda_times_mean_square_phonon_energy_meV2": 29, "phonon_energy_below_which_half_of_lambda_lies_meV": 14, "highest_phonon_energy_meV": 32}, "ground_state": {"method": "r²SCAN", "program": "dft", "energy_above_hull_meV_per_atom": 0, "magnetic_order": "none"}, "notes_on_the_results": {"notes": ["With an eighth of the points on the mesh for the Fermi surface, λ comes out within 1%. The full mesh's density of states is within 3% of the converged one. The phonons' own mesh wasn't refined. The phonons were calculated directly at none of the wavevectors that would double the primitive cell, so an instability there could be missed."]}, "run_times": {"this_property": ["r²SCAN single point, 2 runs (8 atoms): 7 s (72 k-points) and 28 s (800 k-points) on 4 vCPUs (Intel Xeon).", "r²SCAN relaxation (8 atoms, 400 k-points, 2 steps): 20 s on 4 vCPUs (Intel Xeon).", "r²SCAN DFPT electron–phonon coupling with its ground state, Boltzmann resistivity and Eliashberg equations (8 atoms, 243 k-points, 9-point q-mesh, 4,608-point fine k- and q-mesh): 20 min on 60 vCPUs (Intel Xeon).", "Together these used 20 vCPU-hours."]}}